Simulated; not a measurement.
{"formula": "C16H10Cl4O6Zn", "space_group": "P-1", "property": "point defect", "of": {"defect": "O vacancy", "site": ["O", "2i", 0.1734, 0.5353, 0.5678]}, "method": {"name": "HSE06 supercell at one k-point, with the atoms held where r²SCAN+rVV10 left them after a search in PBEsol, and corrected for its size", "program": "VASP 6.6.1, with our DFT code for the band gap and the permittivities, and pydefect 0.10.1 for the correction", "known_error": "Seven anion vacancies' levels were 0.5 eV from measured ones on average."}, "notes": ["VASP then ran HSE06 on one of the defect's structures and on the perfect cell, with the atoms held. Those are the states that were stable in r²SCAN or might become so, and the hybrid hasn't tested any other charge. The valence-band top is the perfect cell's highest level, moved by r²SCAN's step from its k-point to the true top, and the gap of 4.3 eV is HSE06's by our DFT code.", "Only the nearest neighbours are listed, so longer bonds may be left out.", "The remaining notes are on the crystal's structure and ground state.", "The gap in r²SCAN+rVV10 is typically 20 to 30% too narrow, by our tests."], "caution": "Some of these results are doubtful; see the notes after them.", "values": {"host_band_gap_eV": 4.28, "stable_charges": [0], "transition_levels": []}, "structure": {"cell": {"a": 4.666, "b": 10.249, "c": 18.537, "alpha": 80.19, "beta": 90.49, "gamma": 83.2}, "sites": [["Zn", "2i", 0.1704, 0.0373, 0.4127], ["H", "2i", 0.1682, 0.6113, 0.9017], ["H", "2i", 0.1877, 0.6021, 0.4598], ["H", "2i", 0.2365, 0.3355, 0.2662], ["H", "2i", 0.3412, 0.063, 0.0252], ["H", "2i", 0.3099, 0.3247, 0.8016], ["H", "2i", 0.39, 0.7678, 0.8109], ["H", "2i", 0.3754, 0.0814, 0.2372], ["H", "2i", 0.425, 0.9129, 0.2777], ["H", "2i", 0.4993, 0.6251, 0.5091], ["H", "2i", 0.4541, 0.3063, 0.3895], ["C", "2i", 0.0532, 0.0107, 0.112], ["C", "2i", 0.1039, 0.7172, 0.8974], ["C", "2i", 0.1007, 0.2354, 0.0567], ["C", "2i", 0.1392, 0.7733, 0.5099], ["C", "2i", 0.1555, 0.9438, 0.8411], ["C", "2i", 0.1811, 0.0994, 0.0611], ["C", "2i", 0.2299, 0.8069, 0.8461], ["C", "2i", 0.2426, 0.4218, 0.6897], ["C", "2i", 0.2638, 0.6295, 0.5104], ["C", "2i", 0.3016, 0.5265, 0.635], ["C", "2i", 0.3, 0.97, 0.6756], ["C", "2i", 0.3593, 0.4063, 0.7601], ["C", "2i", 0.3881, 0.4017, 0.2784], ["C", "2i", 0.4596, 0.0014, 0.7411], ["C", "2i", 0.4562, 0.5042, 0.2248], ["C", "2i", 0.489, 0.6138, 0.6517], ["O", "2i", 0.0304, 0.9717, 0.6787], ["O", "2i", 0.0623, 0.2019, 0.4479], ["O", "2i", 0.1734, 0.5353, 0.5678], ["O", "2i", 0.2517, 0.8564, 0.4645], ["O", "2i", 0.2729, 0.0394, 0.795], ["O", "2i", 0.435, 0.9455, 0.6197], ["Cl", "2i", 0.0276, 0.3059, 0.669], ["Cl", "2i", 0.1517, 0.8416, 0.1178], ["Cl", "2i", 0.2622, 0.3445, 0.9925], ["Cl", "2i", 0.3036, 0.5222, 0.1378]], "relaxed_in": "r²SCAN+rVV10", "starting_structure": "a measured one from the Crystallography Open Database"}, "ground_state": {"method": "r²SCAN+rVV10", "program": "our DFT code", "energy_above_hull_meV_per_atom": 284, "magnetic_order": "none"}, "notes_on_the_results": {"notes": ["Charges from +2 to −2 were calculated, in a supercell of 148 atoms whose images lie 9.3 Å apart. There, at one mean-value k-point, away from Γ, VASP relaxed 15 defect structures with PBEsol, and then, with r²SCAN+rVV10, the best at each charge that the defect held. A relaxation stops, often at its first step in the second functional, once it is predicted to gain under 4 meV more in the first or 8 meV in the second, and that gain is counted. One that runs out of steps may have up to 50 meV left. The size correction (after Kumagai and Oba) uses a static permittivity of 3.1 to 3.9 by axis. Of three sites it is on the one that is lowest at a charge of 0, by 2.24 and 2.37 eV in PBEsol. Its other charges were started only there, and on another site its levels may differ. Of the six sites that O has, only three were calculated.", "The defect is neutral at every Fermi level, with no level found in the gap. No positive state was found to be stable in the gap. No negative state was found to be stable in the gap.", "Counting from the valence-band top, the study from r²SCAN+rVV10's energies, in the same gap, has no level in the gap.", "At a charge of 0, one H atom nearby moves 1.4 Å towards the site, and then has 1 C at 1.09 Å, and two C have formed a bond of 1.51 Å.", "HSE06 often makes so wide a gap too narrow, by a few tenths of an eV or, in the widest, by over 2 eV, so levels may lie further from one edge or both than is given, and one just inside the true gap may be missed.", "The remaining notes are on the crystal's structure and ground state.", "Its volume ends 5% smaller than in the measured structure from which it began. The calculation leaves out thermal and zero-point expansion."]}, "run_times": {"this_property": ["Our DFT code, r²SCAN single point, 2 runs (74 atoms): 9 s (12 k-points) and 27 s (48 k-points) on 16 vCPUs (AMD EPYC).", "Our DFT code, r²SCAN single point with band energies, 3 runs (74 atoms): from 15 s (30 k-points, bands at 4 k-points) to 23 s (12 k-points, bands at 22 k-points) on 16 vCPUs (AMD EPYC), summing to 61 s.", "Our DFT code, HSE06 single point with band energies (74 atoms, 8 k-points, bands at 2 k-points): 6.5 min on 32 vCPUs (Intel Xeon).", "Our DFT code, r²SCAN DFPT Γ-point phonons, permittivity and Born charges with their ground state (74 atoms, 12 k-points, further k-points of its own for the field's response): 3.3 min on 16 vCPUs (AMD EPYC).", "pydefect, finite-size charge corrections, 10 runs: 2 to 3 s each on 4 vCPUs (Intel Xeon), summing to 22 s.", "Its runs, timed or not, include those on the perfect crystal, and the semilocal search for the defect's structures."]}}